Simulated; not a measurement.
{"formula": "La12YAl3", "space_group": "P4/mmm", "property": "Bader charges", "method": {"name": "r²SCAN, with Bader's analysis of the density", "program": "our DFT code", "known_error": "In our tests on over 100 crystals, our DFT code's and VASP's mean charges of an element differed by 0.01 e in the median, and by about 0.3 e at most, in perchlorates, where our DFT code's match a calculation with all the electrons."}, "notes": ["Sites are numbered by element in the order of the structure's list, and are given only where an element's atoms differ by 0.05 e or more.", "A Bader charge is not an oxidation state: in a salt it's usually smaller, and in an alloy it also counts how the atoms share the space.", "Our own script averages the atoms' charges, and gives any maximum of the density on a bond between two like atoms of a non-metal or metalloid to those atoms.", "Electrons between the atoms, as in an electride, count as an atom's unless the density has a maximum there."], "structure": {"cell": {"a": 5.021, "c": 20.517}, "sites": [["La", "1a", 0, 0, 0], ["La", "1b", 0, 0, 0.5], ["La", "2g", 0, 0, 0.2583], ["La", "4i", 0, 0.5, 0.136], ["La", "4i", 0, 0.5, 0.3786], ["Y", "1c", 0.5, 0.5, 0], ["Al", "1d", 0.5, 0.5, 0.5], ["Al", "2h", 0.5, 0.5, 0.2578]], "relaxed_in": "r²SCAN", "starting_structure": "a calculated one from the Alexandria database"}, "values": {"mean_charges_e": {"La": 0.39, "Y": 0.07, "Al": -1.58}, "charges_of_unlike_sites_e": {"La1": -0.04, "La2": 0.54, "La3": 0.47, "La4": 0.27, "La5": 0.54, "Al1": -1.61, "Al2": -1.56}, "mean_basin_volumes_Å3": {"La": 31.2, "Y": 32.5, "Al": 36.7}}, "ground_state": {"method": "r²SCAN", "program": "our DFT code", "energy_above_hull_meV_per_atom": 50, "magnetic_order": "none"}, "run_times": {"this_property": ["Our DFT code, r²SCAN single point with Bader charges (16 atoms, 196 k-points): 16 s on 16 vCPUs (AMD EPYC)."]}}